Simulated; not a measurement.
{"material": "amorphous B₀.₇Hf₀.₃O₁.₆₅ on 4H-SiC", "family": "amorphous insulators on GaN and silicon carbide", "design": {"channel": "4H-SiC", "host": "B", "guest": "Hf", "share": 0.3, "nitrogen": 0}, "what": "one periodic stack of amorphous B₀.₇Hf₀.₃O₁.₆₅ and 4H-SiC(0001), with two interfaces", "formula": "Hf12B28C120H24O78Si120", "method": "Quenched from the melt with the learned potential PET-MAD, and partly relaxed in r²SCAN with the channel's inner planes held. The barriers use this stack's line-up, HSE06 edges for the channel, and dielectric-dependent PBE0 edges for the vibrating glass. The channel is two mirrored halves, whose backs are capped with hydrogen and face each other across a gap.", "check_against_measurements": {"summary": "Barriers for holes were compared with 18 photoemission values from three groups, mostly of simple oxides on GaN. A change of insulator within one group's values was 0.63 eV off, against 1.03 eV for predicting no change, but among the metal oxides alone it was hardly better than predicting no change. Barriers for electrons failed the same check (1.6 eV off, no better than no change), and oxynitrides, the interface's own dipole and the other properties are unchecked.", "properties": {"barrier for holes": {"bar": "missed, with an error in a change of 0.63 eV, where 0.5 was allowed and predicting no change gives 1.03", "least_change_taken_as_resolved": "0.65 eV"}}, "failed": {"barrier for electrons": "an error in a change of 1.63 eV, against a bar of 0.50 and 1.60 for predicting no change"}}, "known_limit": "Against 12 measured cases on GaN and SiC, ten of this method's conduction edges were within about 0.8 eV, as often high as low. MgO's was about 3 eV too low, and that of an oxide of Al and Ti 1.5 eV too high. So a change in the barrier for electrons between insulators was no better than predicting none.", "caveats": ["By our own rule, a cell is partly crystallised if its cations' strongest Bragg peak is over half a perfect crystal's. Glassy ones have 0.15 to 0.4 of it, and some lie between.", "The hybrid's gaps of these glasses can miss those of real films by about 2 eV either way. Silica's is 9.9 eV against a measured 8.9 (Afanas'ev and Stesmans, 2000), and MgO's barriers on GaN are 2.3 eV for holes and 0.1 for electrons, against a measured 1.2 and 2.8 (Supardan and colleagues, 2019)."], "quench_ps": 13.8, "partly_crystallised": false, "strongest_bragg_peak_of_the_cations": 0.228, "barriers_ev": {"electrons": 2.076, "holes": 3.177}, "r2scan_gap_at_one_k_point_ev": 3.092, "largest_force_left_ev_angstrom": 0.108, "structure_from_learned_potential": {"lattice_angstrom": [[9.228, 5.328, 0.0], [-9.228, 5.328, 0.0], [0.0, 0.0, 44.714]], "sites_fractional": [["Si", 0.9935, 0.4991, 0.6138], ["Si", 0.1612, 0.8316, 0.6135], ["Si", 0.001, 0.0011, 0.6128], ["Si", 0.1667, 0.3339, 0.6129], ["Si", 0.3349, 0.6656, 0.6135], ["Si", 0.3311, 0.164, 0.6143], ["Si", 0.4967, 0.5053, 0.6136], ["Si", 0.6683, 0.8396, 0.6109], ["Si", 0.4921, 0.0055, 0.6146], ["Si", 0.6733, 0.3407, 0.6145], ["Si", 0.8318, 0.671, 0.6119], ["Si", 0.8287, 0.1622, 0.6122], ["C", 0.1654, 0.6649, 0.6007], ["C", 0.3279, 0.9991, 0.5988], ["C", 0.1679, 0.1676, 0.5992], ["C", 0.3308, 0.4998, 0.598], ["C", 0.4981, 0.8387, 0.5999], ["C", 0.5004, 0.3355, 0.6019], ["C", 0.6637, 0.6694, 0.5986], ["C", 0.836, 0.0021, 0.5975], ["C", 0.6637, 0.1686, 0.5999], ["C", 0.8327, 0.5038, 0.5981], ["C", 0.9991, 0.8353, 0.5979], ["C", 0.9968, 0.3324, 0.6001], ["Si", 0.1664, 0.6662, 0.5574], ["Si", 0.3322, 0.9997, 0.5568], ["Si", 0.1672, 0.1665, 0.5569], ["Si", 0.3329, 0.4999, 0.5565], ["Si", 0.4992, 0.8347, 0.5571], ["Si", 0.5001, 0.3337, 0.5578], ["Si", 0.666, 0.667, 0.5565], ["Si", 0.8343, 0.0004, 0.556], ["Si", 0.6657, 0.1669, 0.5572], ["Si", 0.8332, 0.5005, 0.5565], ["Si", 0.0001, 0.8339, 0.5564], ["Si", 0.9994, 0.3333, 0.5571], ["C", 0.1667, 0.5, 0.5426], ["C", 0.3333, 0.8333, 0.5426], ["C", 0.1667, 1.0, 0.5426], ["C", 0.3333, 0.3333, 0.5426], ["C", 0.5, 0.6667, 0.5426], ["C", 0.5, 0.1667, 0.5426], ["C", 0.6667, 0.5, 0.5426], ["C", 0.8333, 0.8333, 0.5426], ["C", 0.6667, 1.0, 0.5426], ["C", 0.8333, 0.3333, 0.5426], ["C", 0.0, 0.6667, 0.5426], ["C", 0.0, 0.1667, 0.5426], ["Si", 0.1667, 0.5, 0.5003], ["Si", 0.3333, 0.8333, 0.5003], ["Si", 0.1667, 1.0, 0.5003], ["Si", 0.3333, 0.3333, 0.5003], ["Si", 0.5, 0.6667, 0.5003], ["Si", 0.5, 0.1667, 0.5003], ["Si", 0.6667, 0.5, 0.5003], ["Si", 0.8333, 0.8333, 0.5003], ["Si", 0.6667, 1.0, 0.5003], ["Si", 0.8333, 0.3333, 0.5003], ["Si", 0.0, 0.6667, 0.5003], ["Si", 0.0, 0.1667, 0.5003], ["C", 0.1667, 0.6667, 0.4862], ["C", 0.3333, 0.0, 0.4862], ["C", 0.1667, 0.1667, 0.4862], ["C", 0.3333, 0.5, 0.4862], ["C", 0.5, 0.8333, 0.4862], ["C", 0.5, 0.3333, 0.4862], ["C", 0.6667, 0.6667, 0.4862], ["C", 0.8333, 0.0, 0.4862], ["C", 0.6667, 0.1667, 0.4862], ["C", 0.8333, 0.5, 0.4862], ["C", 0.0, 0.8333, 0.4862], ["C", 0.0, 0.3333, 0.4862], ["Si", 0.1667, 0.6667, 0.4439], ["Si", 0.3333, 0.0, 0.4439], ["Si", 0.1667, 0.1667, 0.4439], ["Si", 0.3333, 0.5, 0.4439], ["Si", 0.5, 0.8333, 0.4439], ["Si", 0.5, 0.3333, 0.4439], ["Si", 0.6667, 0.6667, 0.4439], ["Si", 0.8333, 0.0, 0.4439], ["Si", 0.6667, 0.1667, 0.4439], ["Si", 0.8333, 0.5, 0.4439], ["Si", 0.0, 0.8333, 0.4439], ["Si", 0.0, 0.3333, 0.4439], ["C", 1.0, 0.5, 0.43], ["C", 0.1667, 0.8333, 0.43], ["C", 0.0, 0.0, 0.43], ["C", 0.1667, 0.3333, 0.43], ["C", 0.3333, 0.6667, 0.43], ["C", 0.3333, 0.1667, 0.43], ["C", 0.5, 0.5, 0.43], ["C", 0.6667, 0.8333, 0.43], ["C", 0.5, 1.0, 0.43], ["C", 0.6667, 0.3333, 0.43], ["C", 0.8333, 0.6667, 0.43], ["C", 0.8333, 0.1667, 0.43], ["Si", 1.0, 0.5, 0.3876], ["Si", 0.1667, 0.8333, 0.3876], ["Si", 0.0, 0.0, 0.3876], ["Si", 0.1667, 0.3333, 0.3876], ["Si", 0.3333, 0.6667, 0.3876], ["Si", 0.3333, 0.1667, 0.3876], ["Si", 0.5, 0.5, 0.3876], ["Si", 0.6667, 0.8333, 0.3876], ["Si", 0.5, 1.0, 0.3876], ["Si", 0.6667, 0.3333, 0.3876], ["Si", 0.8333, 0.6667, 0.3876], ["Si", 0.8333, 0.1667, 0.3876], ["C", 0.1667, 0.6667, 0.3735], ["C", 0.3333, 0.0, 0.3735], ["C", 0.1667, 0.1667, 0.3735], ["C", 0.3333, 0.5, 0.3735], ["C", 0.5, 0.8333, 0.3735], ["C", 0.5, 0.3333, 0.3735], ["C", 0.6667, 0.6667, 0.3735], ["C", 0.8333, 0.0, 0.3735], ["C", 0.6667, 0.1667, 0.3735], ["C", 0.8333, 0.5, 0.3735], ["C", 0.0, 0.8333, 0.3735], ["C", 0.0, 0.3333, 0.3735], ["H", 0.1667, 0.6667, 0.3496], ["H", 0.3333, 0.0, 0.3496], ["H", 0.1667, 0.1667, 0.3496], ["H", 0.3333, 0.5, 0.3496], ["H", 0.5, 0.8333, 0.3496], ["H", 0.5, 0.3333, 0.3496], ["H", 0.6667, 0.6667, 0.3496], ["H", 0.8333, 0.0, 0.3496], ["H", 0.6667, 0.1667, 0.3496], ["H", 0.8333, 0.5, 0.3496], ["H", 0.0, 0.8333, 0.3496], ["H", 0.0, 0.3333, 0.3496], ["Si", 0.9955, 0.4996, 0.9992], ["Si", 0.1669, 0.8379, 0.9987], ["Si", 0.994, 0.9926, 0.9981], ["Si", 0.1639, 0.3309, 0.0015], ["Si", 0.3347, 0.6718, 0.0003], ["Si", 0.3261, 0.1729, 0.998], ["Si", 0.499, 0.5043, 0.0002], ["Si", 0.665, 0.8336, 0.0013], ["Si", 0.4986, 0.9964, 0.9999], ["Si", 0.6621, 0.3355, 0.9985], ["Si", 0.8315, 0.6659, 0.0018], ["Si", 0.8314, 0.1666, 0.0005], ["C", 0.165, 0.669, 0.0125], ["C", 0.3332, 0.005, 0.0118], ["C", 0.1595, 0.1619, 0.0142], ["C", 0.3306, 0.5022, 0.0138], ["C", 0.4995, 0.8337, 0.0156], ["C", 0.4953, 0.3339, 0.0134], ["C", 0.6657, 0.6683, 0.0152], ["C", 0.8327, 0.0001, 0.0138], ["C", 0.6634, 0.1673, 0.0128], ["C", 0.8299, 0.4976, 0.0144], ["C", 0.0006, 0.8327, 0.0141], ["C", 0.9981, 0.3344, 0.0138], ["Si", 0.1661, 0.6673, 0.0557], ["Si", 0.3332, 0.0014, 0.0554], ["Si", 0.1653, 0.1651, 0.0562], ["Si", 0.3331, 0.5007, 0.0562], ["Si", 0.5, 0.8333, 0.0569], ["Si", 0.499, 0.333, 0.0558], ["Si", 0.6663, 0.6668, 0.0568], ["Si", 0.8338, 0.0002, 0.0562], ["Si", 0.6658, 0.1669, 0.0558], ["Si", 0.8325, 0.4992, 0.0563], ["Si", 0.0007, 0.8336, 0.0562], ["Si", 0.9996, 0.3336, 0.0562], ["C", 0.1667, 0.5, 0.0703], ["C", 0.3333, 0.8333, 0.0703], ["C", 0.1667, 1.0, 0.0703], ["C", 0.3333, 0.3333, 0.0703], ["C", 0.5, 0.6667, 0.0703], ["C", 0.5, 0.1667, 0.0703], ["C", 0.6667, 0.5, 0.0703], ["C", 0.8333, 0.8333, 0.0703], ["C", 0.6667, 1.0, 0.0703], ["C", 0.8333, 0.3333, 0.0703], ["C", 0.0, 0.6667, 0.0703], ["C", 0.0, 0.1667, 0.0703], ["Si", 0.1667, 0.5, 0.1126], ["Si", 0.3333, 0.8333, 0.1126], ["Si", 0.1667, 1.0, 0.1126], ["Si", 0.3333, 0.3333, 0.1126], ["Si", 0.5, 0.6667, 0.1126], ["Si", 0.5, 0.1667, 0.1126], ["Si", 0.6667, 0.5, 0.1126], ["Si", 0.8333, 0.8333, 0.1126], ["Si", 0.6667, 1.0, 0.1126], ["Si", 0.8333, 0.3333, 0.1126], ["Si", 0.0, 0.6667, 0.1126], ["Si", 0.0, 0.1667, 0.1126], ["C", 0.1667, 0.6667, 0.1267], ["C", 0.3333, 0.0, 0.1267], ["C", 0.1667, 0.1667, 0.1267], ["C", 0.3333, 0.5, 0.1267], ["C", 0.5, 0.8333, 0.1267], ["C", 0.5, 0.3333, 0.1267], ["C", 0.6667, 0.6667, 0.1267], ["C", 0.8333, 0.0, 0.1267], ["C", 0.6667, 0.1667, 0.1267], ["C", 0.8333, 0.5, 0.1267], ["C", 0.0, 0.8333, 0.1267], ["C", 0.0, 0.3333, 0.1267], ["Si", 0.1667, 0.6667, 0.1689], ["Si", 0.3333, 0.0, 0.1689], ["Si", 0.1667, 0.1667, 0.1689], ["Si", 0.3333, 0.5, 0.1689], ["Si", 0.5, 0.8333, 0.1689], ["Si", 0.5, 0.3333, 0.1689], ["Si", 0.6667, 0.6667, 0.1689], ["Si", 0.8333, 0.0, 0.1689], ["Si", 0.6667, 0.1667, 0.1689], ["Si", 0.8333, 0.5, 0.1689], ["Si", 0.0, 0.8333, 0.1689], ["Si", 0.0, 0.3333, 0.1689], ["C", 1.0, 0.5, 0.1829], ["C", 0.1667, 0.8333, 0.1829], ["C", 0.0, 0.0, 0.1829], ["C", 0.1667, 0.3333, 0.1829], ["C", 0.3333, 0.6667, 0.1829], ["C", 0.3333, 0.1667, 0.1829], ["C", 0.5, 0.5, 0.1829], ["C", 0.6667, 0.8333, 0.1829], ["C", 0.5, 1.0, 0.1829], ["C", 0.6667, 0.3333, 0.1829], ["C", 0.8333, 0.6667, 0.1829], ["C", 0.8333, 0.1667, 0.1829], ["Si", 1.0, 0.5, 0.2252], ["Si", 0.1667, 0.8333, 0.2252], ["Si", 0.0, 0.0, 0.2252], ["Si", 0.1667, 0.3333, 0.2252], ["Si", 0.3333, 0.6667, 0.2252], ["Si", 0.3333, 0.1667, 0.2252], ["Si", 0.5, 0.5, 0.2252], ["Si", 0.6667, 0.8333, 0.2252], ["Si", 0.5, 1.0, 0.2252], ["Si", 0.6667, 0.3333, 0.2252], ["Si", 0.8333, 0.6667, 0.2252], ["Si", 0.8333, 0.1667, 0.2252], ["C", 0.1667, 0.6667, 0.2393], ["C", 0.3333, 0.0, 0.2393], ["C", 0.1667, 0.1667, 0.2393], ["C", 0.3333, 0.5, 0.2393], ["C", 0.5, 0.8333, 0.2393], ["C", 0.5, 0.3333, 0.2393], ["C", 0.6667, 0.6667, 0.2393], ["C", 0.8333, 0.0, 0.2393], ["C", 0.6667, 0.1667, 0.2393], ["C", 0.8333, 0.5, 0.2393], ["C", 0.0, 0.8333, 0.2393], ["C", 0.0, 0.3333, 0.2393], ["H", 0.1667, 0.6667, 0.2633], ["H", 0.3333, 0.0, 0.2633], ["H", 0.1667, 0.1667, 0.2633], ["H", 0.3333, 0.5, 0.2633], ["H", 0.5, 0.8333, 0.2633], ["H", 0.5, 0.3333, 0.2633], ["H", 0.6667, 0.6667, 0.2633], ["H", 0.8333, 0.0, 0.2633], ["H", 0.6667, 0.1667, 0.2633], ["H", 0.8333, 0.5, 0.2633], ["H", 0.0, 0.8333, 0.2633], ["H", 0.0, 0.3333, 0.2633], ["O", 0.1697, 0.3194, 0.9652], ["B", 0.4059, 0.8871, 0.9008], ["O", 0.1794, 0.2925, 0.8542], ["O", 0.7517, 0.1651, 0.7241], ["O", 0.3269, 0.144, 0.6519], ["O", 0.3893, 0.1895, 0.7506], ["O", 0.1391, 0.4975, 0.8504], ["O", 0.4946, 0.9653, 0.9636], ["O", 0.8174, 0.7163, 0.7083], ["O", 0.0649, 0.6315, 0.771], ["O", 0.8396, 0.5795, 0.9139], ["O", 0.2152, 0.2704, 0.9177], ["Hf", 0.9282, 0.0443, 0.7772], ["B", 0.8034, 0.1323, 0.9357], ["Hf", 0.4407, 0.4262, 0.8144], ["O", 0.8035, 0.1201, 0.8008], ["O", 0.7998, 0.6323, 0.7653], ["O", 0.8249, 0.2439, 0.9156], ["B", 0.3888, 0.957, 0.7898], ["B", 0.4448, 0.9731, 0.8463], ["O", 0.9753, 0.2006, 0.7021], ["B", 0.1367, 0.7569, 0.7862], ["O", 0.7046, 0.3597, 0.651], ["Hf", 0.989, 0.8159, 0.6764], ["O", 0.4648, 0.8274, 0.9191], ["O", 0.6558, 0.8367, 0.9649], ["B", 0.8624, 0.2462, 0.8854], ["B", 0.5688, 0.2195, 0.8274], ["B", 0.8366, 0.444, 0.6658], ["O", 0.9619, 0.5719, 0.8437], ["Hf", 0.9061, 0.5963, 0.7332], ["O", 0.9054, 0.7555, 0.8428], ["B", 0.8113, 0.2394, 0.8116], ["O", 0.8248, 0.8193, 0.7985], ["O", 0.3581, 0.6594, 0.6496], ["O", 0.0973, 0.7846, 0.8129], ["O", 0.2752, 0.5473, 0.7543], ["O", 0.9886, 0.497, 0.9629], ["O", 0.4992, 0.0718, 0.7751], ["Hf", 0.0333, 0.1002, 0.8701], ["O", 0.2878, 0.2826, 0.7155], ["O", 0.1464, 0.8285, 0.6498], ["O", 0.5083, 0.6789, 0.6905], ["O", 0.7382, 0.7647, 0.9225], ["B", 0.2107, 0.8418, 0.9321], ["O", 0.2633, 0.8736, 0.7728], ["O", 0.6206, 0.5868, 0.8017], ["O", 0.4764, 0.2636, 0.8172], ["O", 0.7479, 0.9866, 0.6925], ["O", 0.0776, 0.9992, 0.702], ["B", 0.4568, 0.4756, 0.8848], ["B", 0.77, 0.2802, 0.7401], ["O", 0.6826, 0.8651, 0.6474], ["B", 0.744, 0.6724, 0.7874], ["O", 0.0867, 0.0026, 0.7633], ["O", 0.3962, 0.9139, 0.818], ["B", 0.9015, 0.8561, 0.8249], ["B", 0.1865, 0.4095, 0.8395], ["O", 0.0457, 0.2485, 0.765], ["O", 0.9657, 0.488, 0.6502], ["O", 0.5246, 0.1182, 0.8502], ["Hf", 0.2025, 0.9769, 0.7324], ["B", 0.834, 0.1223, 0.7086], ["O", 0.8276, 0.6638, 0.9658], ["B", 0.4529, 0.6237, 0.6638], ["B", 0.7452, 0.9948, 0.6617], ["O", 0.5074, 0.5153, 0.9643], ["B", 0.5151, 0.1845, 0.7577], ["B", 0.7205, 0.8668, 0.9373], ["O", 0.808, 0.1288, 0.6488], ["B", 0.9915, 0.457, 0.8457], ["Hf", 0.1358, 0.1919, 0.6829], ["O", 0.6573, 0.3498, 0.9622], ["O", 0.3028, 0.1916, 0.9613], ["Hf", 0.6502, 0.5028, 0.9371], ["O", 0.7037, 0.2736, 0.816], ["O", 0.8365, 0.683, 0.6478], ["O", 0.471, 0.0238, 0.651], ["O", 0.8306, 0.1715, 0.9643], ["O", 0.0293, 0.9569, 0.8979], ["O", 0.8445, 0.4815, 0.695], ["B", 0.445, 0.8322, 0.9498], ["O", 0.0821, 0.7689, 0.7164], ["O", 0.1722, 0.325, 0.6491], ["Hf", 0.6759, 0.7787, 0.7183], ["O", 0.9017, 0.3777, 0.8732], ["O", 0.1716, 0.857, 0.9611], ["O", 0.7668, 0.0007, 0.9244], ["O", 0.5303, 0.4287, 0.9015], ["O", 0.8743, 0.1394, 0.8726], ["O", 0.4002, 0.4133, 0.761], ["Hf", 0.089, 0.4373, 0.7761], ["B", 0.9892, 0.6979, 0.8331], ["O", 0.9513, 0.3651, 0.817], ["O", 0.8989, 0.3976, 0.7488], ["O", 0.246, 0.437, 0.8106], ["O", 0.0058, 0.0017, 0.65], ["O", 0.9753, 0.002, 0.8299], ["O", 0.3588, 0.5089, 0.8975], ["O", 0.327, 0.9395, 0.9161], ["O", 0.3523, 0.0355, 0.6968], ["O", 0.491, 0.5304, 0.6496], ["O", 0.9805, 0.9635, 0.962], ["B", 0.4015, 0.5491, 0.7533], ["O", 0.3533, 0.7025, 0.9638], ["Hf", 0.9791, 0.5006, 0.9196], ["B", 0.2298, 0.2552, 0.9482], ["B", 0.2317, 0.4102, 0.9098], ["O", 0.5333, 0.6638, 0.7496], ["O", 0.1025, 0.7246, 0.9177], ["O", 0.7924, 0.9476, 0.7455], ["Hf", 0.9446, 0.8052, 0.9293], ["B", 0.3829, 0.0627, 0.6677], ["O", 0.4155, 0.8841, 0.8704], ["B", 0.3587, 0.3004, 0.7412], ["O", 0.1244, 0.4393, 0.9136], ["O", 0.4758, 0.4937, 0.8547], ["O", 0.6455, 0.2865, 0.7474]]}, "structure_after_r2scan": {"lattice_angstrom": [[9.228, 5.328, 0.0], [-9.228, 5.328, 0.0], [0.0, 0.0, 44.714]], "sites_fractional": [["Si", 0.996, 0.4978, 0.6135], ["Si", 0.1642, 0.8303, 0.6131], ["Si", 0.0033, 0.9993, 0.6127], ["Si", 0.169, 0.3321, 0.6132], ["Si", 0.3378, 0.665, 0.6139], ["Si", 0.3334, 0.1632, 0.6138], ["Si", 0.499, 0.5044, 0.6137], ["Si", 0.6701, 0.8381, 0.6108], ["Si", 0.4953, 0.0042, 0.6137], ["Si", 0.6754, 0.339, 0.6145], ["Si", 0.8336, 0.6692, 0.6119], ["Si", 0.8305, 0.1606, 0.6125], ["C", 0.168, 0.6638, 0.6008], ["C", 0.3301, 0.9982, 0.5985], ["C", 0.1694, 0.1662, 0.5992], ["C", 0.3325, 0.4987, 0.5984], ["C", 0.5001, 0.8373, 0.5997], ["C", 0.5025, 0.3348, 0.6021], ["C", 0.6657, 0.6681, 0.5987], ["C", 0.8379, 0.001, 0.5976], ["C", 0.6665, 0.1678, 0.5999], ["C", 0.8344, 0.5026, 0.5981], ["C", 0.0009, 0.8336, 0.598], ["C", 0.9989, 0.3309, 0.6005], ["Si", 0.1669, 0.6658, 0.5574], ["Si", 0.3323, 0.9995, 0.5566], ["Si", 0.1674, 0.1662, 0.5568], ["Si", 0.333, 0.4996, 0.5566], ["Si", 0.4995, 0.8342, 0.557], ["Si", 0.5005, 0.3336, 0.5577], ["Si", 0.6663, 0.6667, 0.5565], ["Si", 0.8347, 0.0002, 0.556], ["Si", 0.6665, 0.1669, 0.5571], ["Si", 0.8334, 0.5003, 0.5565], ["Si", 0.0003, 0.8336, 0.5564], ["Si", 0.9997, 0.3328, 0.5572], ["C", 0.1667, 0.5, 0.5426], ["C", 0.3333, 0.8333, 0.5426], ["C", 0.1667, 1.0, 0.5426], ["C", 0.3333, 0.3333, 0.5426], ["C", 0.5, 0.6667, 0.5426], ["C", 0.5, 0.1667, 0.5426], ["C", 0.6667, 0.5, 0.5426], ["C", 0.8333, 0.8333, 0.5426], ["C", 0.6667, 1.0, 0.5426], ["C", 0.8333, 0.3333, 0.5426], ["C", 0.0, 0.6667, 0.5426], ["C", 0.0, 0.1667, 0.5426], ["Si", 0.1667, 0.5, 0.5003], ["Si", 0.3333, 0.8333, 0.5003], ["Si", 0.1667, 1.0, 0.5003], ["Si", 0.3333, 0.3333, 0.5003], ["Si", 0.5, 0.6667, 0.5003], ["Si", 0.5, 0.1667, 0.5003], ["Si", 0.6667, 0.5, 0.5003], ["Si", 0.8333, 0.8333, 0.5003], ["Si", 0.6667, 1.0, 0.5003], ["Si", 0.8333, 0.3333, 0.5003], ["Si", 0.0, 0.6667, 0.5003], ["Si", 0.0, 0.1667, 0.5003], ["C", 0.1667, 0.6667, 0.4862], ["C", 0.3333, 0.0, 0.4862], ["C", 0.1667, 0.1667, 0.4862], ["C", 0.3333, 0.5, 0.4862], ["C", 0.5, 0.8333, 0.4862], ["C", 0.5, 0.3333, 0.4862], ["C", 0.6667, 0.6667, 0.4862], ["C", 0.8333, 0.0, 0.4862], ["C", 0.6667, 0.1667, 0.4862], ["C", 0.8333, 0.5, 0.4862], ["C", 0.0, 0.8333, 0.4862], ["C", 0.0, 0.3333, 0.4862], ["Si", 0.1667, 0.6667, 0.4439], ["Si", 0.3333, 0.0, 0.4439], ["Si", 0.1667, 0.1667, 0.4439], ["Si", 0.3333, 0.5, 0.4439], ["Si", 0.5, 0.8333, 0.4439], ["Si", 0.5, 0.3333, 0.4439], ["Si", 0.6667, 0.6667, 0.4439], ["Si", 0.8333, 0.0, 0.4439], ["Si", 0.6667, 0.1667, 0.4439], ["Si", 0.8333, 0.5, 0.4439], ["Si", 0.0, 0.8333, 0.4439], ["Si", 0.0, 0.3333, 0.4439], ["C", 1.0, 0.5, 0.43], ["C", 0.1667, 0.8333, 0.43], ["C", 0.0, 0.0, 0.43], ["C", 0.1667, 0.3333, 0.43], ["C", 0.3333, 0.6667, 0.43], ["C", 0.3333, 0.1667, 0.43], ["C", 0.5, 0.5, 0.43], ["C", 0.6667, 0.8333, 0.43], ["C", 0.5, 1.0, 0.43], ["C", 0.6667, 0.3333, 0.43], ["C", 0.8333, 0.6667, 0.43], ["C", 0.8333, 0.1667, 0.43], ["Si", 1.0, 0.5, 0.3876], ["Si", 0.1667, 0.8333, 0.3876], ["Si", 0.0, 0.0, 0.3876], ["Si", 0.1667, 0.3333, 0.3876], ["Si", 0.3333, 0.6667, 0.3876], ["Si", 0.3333, 0.1667, 0.3876], ["Si", 0.5, 0.5, 0.3876], ["Si", 0.6667, 0.8333, 0.3876], ["Si", 0.5, 1.0, 0.3876], ["Si", 0.6667, 0.3333, 0.3876], ["Si", 0.8333, 0.6667, 0.3876], ["Si", 0.8333, 0.1667, 0.3876], ["C", 0.1667, 0.6667, 0.3735], ["C", 0.3333, 0.0, 0.3735], ["C", 0.1667, 0.1667, 0.3735], ["C", 0.3333, 0.5, 0.3735], ["C", 0.5, 0.8333, 0.3735], ["C", 0.5, 0.3333, 0.3735], ["C", 0.6667, 0.6667, 0.3735], ["C", 0.8333, 0.0, 0.3735], ["C", 0.6667, 0.1667, 0.3735], ["C", 0.8333, 0.5, 0.3735], ["C", 0.0, 0.8333, 0.3735], ["C", 0.0, 0.3333, 0.3735], ["H", 0.1667, 0.6667, 0.3496], ["H", 0.3333, 0.0, 0.3496], ["H", 0.1667, 0.1667, 0.3496], ["H", 0.3333, 0.5, 0.3496], ["H", 0.5, 0.8333, 0.3496], ["H", 0.5, 0.3333, 0.3496], ["H", 0.6667, 0.6667, 0.3496], ["H", 0.8333, 0.0, 0.3496], ["H", 0.6667, 0.1667, 0.3496], ["H", 0.8333, 0.5, 0.3496], ["H", 0.0, 0.8333, 0.3496], ["H", 0.0, 0.3333, 0.3496], ["Si", 0.997, 0.4983, 0.9992], ["Si", 0.1673, 0.8365, 0.9986], ["Si", 0.9945, 0.9916, 0.9984], ["Si", 0.1653, 0.3299, 0.0008], ["Si", 0.3357, 0.6707, 0.0002], ["Si", 0.3275, 0.1714, 0.9979], ["Si", 0.5008, 0.5029, 0.9999], ["Si", 0.6661, 0.8324, 0.0011], ["Si", 0.5003, 0.9956, 1.0], ["Si", 0.6638, 0.3334, 0.9991], ["Si", 0.8326, 0.6643, 0.0023], ["Si", 0.8324, 0.1654, 0.0004], ["C", 0.166, 0.6681, 0.0124], ["C", 0.3341, 0.0038, 0.0115], ["C", 0.161, 0.1614, 0.0139], ["C", 0.3318, 0.5009, 0.0132], ["C", 0.5006, 0.8325, 0.0155], ["C", 0.4964, 0.3325, 0.0133], ["C", 0.6667, 0.6674, 0.015], ["C", 0.8331, 0.9991, 0.0137], ["C", 0.6649, 0.1658, 0.0129], ["C", 0.8315, 0.4965, 0.0145], ["C", 0.0016, 0.8318, 0.0142], ["C", 0.9997, 0.333, 0.0135], ["Si", 0.1661, 0.6671, 0.0557], ["Si", 0.3334, 0.0012, 0.0554], ["Si", 0.1653, 0.165, 0.056], ["Si", 0.3333, 0.5004, 0.056], ["Si", 0.5003, 0.8331, 0.0568], ["Si", 0.499, 0.3328, 0.0557], ["Si", 0.6663, 0.6667, 0.0567], ["Si", 0.8337, 0.9998, 0.0561], ["Si", 0.666, 0.1665, 0.0558], ["Si", 0.8329, 0.4988, 0.0563], ["Si", 0.0009, 0.8334, 0.0563], ["Si", 0.9999, 0.3333, 0.0561], ["C", 0.1667, 0.5, 0.0703], ["C", 0.3333, 0.8333, 0.0703], ["C", 0.1667, 1.0, 0.0703], ["C", 0.3333, 0.3333, 0.0703], ["C", 0.5, 0.6667, 0.0703], ["C", 0.5, 0.1667, 0.0703], ["C", 0.6667, 0.5, 0.0703], ["C", 0.8333, 0.8333, 0.0703], ["C", 0.6667, 1.0, 0.0703], ["C", 0.8333, 0.3333, 0.0703], ["C", 0.0, 0.6667, 0.0703], ["C", 0.0, 0.1667, 0.0703], ["Si", 0.1667, 0.5, 0.1126], ["Si", 0.3333, 0.8333, 0.1126], ["Si", 0.1667, 1.0, 0.1126], ["Si", 0.3333, 0.3333, 0.1126], ["Si", 0.5, 0.6667, 0.1126], ["Si", 0.5, 0.1667, 0.1126], ["Si", 0.6667, 0.5, 0.1126], ["Si", 0.8333, 0.8333, 0.1126], ["Si", 0.6667, 1.0, 0.1126], ["Si", 0.8333, 0.3333, 0.1126], ["Si", 0.0, 0.6667, 0.1126], ["Si", 0.0, 0.1667, 0.1126], ["C", 0.1667, 0.6667, 0.1267], ["C", 0.3333, 0.0, 0.1267], ["C", 0.1667, 0.1667, 0.1267], ["C", 0.3333, 0.5, 0.1267], ["C", 0.5, 0.8333, 0.1267], ["C", 0.5, 0.3333, 0.1267], ["C", 0.6667, 0.6667, 0.1267], ["C", 0.8333, 0.0, 0.1267], ["C", 0.6667, 0.1667, 0.1267], ["C", 0.8333, 0.5, 0.1267], ["C", 0.0, 0.8333, 0.1267], ["C", 0.0, 0.3333, 0.1267], ["Si", 0.1667, 0.6667, 0.1689], ["Si", 0.3333, 0.0, 0.1689], ["Si", 0.1667, 0.1667, 0.1689], ["Si", 0.3333, 0.5, 0.1689], ["Si", 0.5, 0.8333, 0.1689], ["Si", 0.5, 0.3333, 0.1689], ["Si", 0.6667, 0.6667, 0.1689], ["Si", 0.8333, 0.0, 0.1689], ["Si", 0.6667, 0.1667, 0.1689], ["Si", 0.8333, 0.5, 0.1689], ["Si", 0.0, 0.8333, 0.1689], ["Si", 0.0, 0.3333, 0.1689], ["C", 1.0, 0.5, 0.1829], ["C", 0.1667, 0.8333, 0.1829], ["C", 0.0, 0.0, 0.1829], ["C", 0.1667, 0.3333, 0.1829], ["C", 0.3333, 0.6667, 0.1829], ["C", 0.3333, 0.1667, 0.1829], ["C", 0.5, 0.5, 0.1829], ["C", 0.6667, 0.8333, 0.1829], ["C", 0.5, 1.0, 0.1829], ["C", 0.6667, 0.3333, 0.1829], ["C", 0.8333, 0.6667, 0.1829], ["C", 0.8333, 0.1667, 0.1829], ["Si", 1.0, 0.5, 0.2252], ["Si", 0.1667, 0.8333, 0.2252], ["Si", 0.0, 0.0, 0.2252], ["Si", 0.1667, 0.3333, 0.2252], ["Si", 0.3333, 0.6667, 0.2252], ["Si", 0.3333, 0.1667, 0.2252], ["Si", 0.5, 0.5, 0.2252], ["Si", 0.6667, 0.8333, 0.2252], ["Si", 0.5, 1.0, 0.2252], ["Si", 0.6667, 0.3333, 0.2252], ["Si", 0.8333, 0.6667, 0.2252], ["Si", 0.8333, 0.1667, 0.2252], ["C", 0.1667, 0.6667, 0.2393], ["C", 0.3333, 0.0, 0.2393], ["C", 0.1667, 0.1667, 0.2393], ["C", 0.3333, 0.5, 0.2393], ["C", 0.5, 0.8333, 0.2393], ["C", 0.5, 0.3333, 0.2393], ["C", 0.6667, 0.6667, 0.2393], ["C", 0.8333, 0.0, 0.2393], ["C", 0.6667, 0.1667, 0.2393], ["C", 0.8333, 0.5, 0.2393], ["C", 0.0, 0.8333, 0.2393], ["C", 0.0, 0.3333, 0.2393], ["H", 0.1667, 0.6667, 0.2633], ["H", 0.3333, 0.0, 0.2633], ["H", 0.1667, 0.1667, 0.2633], ["H", 0.3333, 0.5, 0.2633], ["H", 0.5, 0.8333, 0.2633], ["H", 0.5, 0.3333, 0.2633], ["H", 0.6667, 0.6667, 0.2633], ["H", 0.8333, 0.0, 0.2633], ["H", 0.6667, 0.1667, 0.2633], ["H", 0.8333, 0.5, 0.2633], ["H", 0.0, 0.8333, 0.2633], ["H", 0.0, 0.3333, 0.2633], ["O", 0.171, 0.3154, 0.9642], ["B", 0.4136, 0.8844, 0.9011], ["O", 0.2464, 0.2674, 0.8459], ["O", 0.7725, 0.1552, 0.7245], ["O", 0.3285, 0.1412, 0.6519], ["O", 0.4118, 0.172, 0.7508], ["O", 0.15, 0.423, 0.8544], ["O", 0.4998, 0.9653, 0.9637], ["O", 0.8284, 0.706, 0.7095], ["O", 0.0986, 0.6251, 0.7683], ["O", 0.8485, 0.5755, 0.9145], ["O", 0.219, 0.2679, 0.9163], ["Hf", 0.9445, 0.0258, 0.7792], ["B", 0.814, 0.131, 0.9355], ["Hf", 0.4656, 0.4157, 0.8155], ["O", 0.8365, 0.1111, 0.8055], ["O", 0.8381, 0.6324, 0.7679], ["O", 0.8451, 0.2438, 0.9149], ["B", 0.4141, 0.9495, 0.7892], ["B", 0.4635, 0.9659, 0.846], ["O", 0.997, 0.197, 0.7017], ["B", 0.1667, 0.7497, 0.7838], ["O", 0.7084, 0.3566, 0.651], ["Hf", 0.9957, 0.8079, 0.6761], ["O", 0.4747, 0.8277, 0.9195], ["O", 0.6566, 0.833, 0.9644], ["B", 0.8987, 0.249, 0.8858], ["B", 0.6001, 0.2129, 0.8269], ["B", 0.8406, 0.4389, 0.6657], ["O", 0.0626, 0.588, 0.8454], ["Hf", 0.9255, 0.5895, 0.7331], ["O", 0.9457, 0.7308, 0.8448], ["B", 0.845, 0.2355, 0.8129], ["O", 0.8559, 0.8073, 0.8035], ["O", 0.3658, 0.6619, 0.6501], ["O", 0.1233, 0.7754, 0.8101], ["O", 0.2935, 0.5211, 0.7504], ["O", 0.9925, 0.4954, 0.9628], ["O", 0.53, 0.0638, 0.7757], ["Hf", 0.0903, 0.1081, 0.8738], ["O", 0.3015, 0.256, 0.7165], ["O", 0.1541, 0.8282, 0.6495], ["O", 0.5192, 0.6796, 0.6909], ["O", 0.7498, 0.7651, 0.9226], ["B", 0.2174, 0.8392, 0.932], ["O", 0.2923, 0.8699, 0.7711], ["O", 0.6455, 0.5749, 0.8016], ["O", 0.51, 0.2586, 0.8164], ["O", 0.7713, 0.9814, 0.6926], ["O", 0.0839, 0.9894, 0.702], ["B", 0.4755, 0.4705, 0.8842], ["B", 0.7928, 0.2733, 0.7397], ["O", 0.6865, 0.8618, 0.6474], ["B", 0.7758, 0.6644, 0.7902], ["O", 0.1054, 0.993, 0.7639], ["O", 0.4147, 0.9054, 0.8177], ["B", 0.9378, 0.8392, 0.8296], ["B", 0.2173, 0.3749, 0.8366], ["O", 0.0561, 0.2295, 0.7657], ["O", 0.9697, 0.4875, 0.6499], ["O", 0.5527, 0.1099, 0.8494], ["Hf", 0.2159, 0.9715, 0.7312], ["B", 0.8566, 0.1185, 0.7079], ["O", 0.8308, 0.6593, 0.9662], ["B", 0.4603, 0.6255, 0.6641], ["B", 0.7562, 0.9906, 0.6618], ["O", 0.5122, 0.5115, 0.9639], ["B", 0.54, 0.1731, 0.7581], ["B", 0.7279, 0.8649, 0.9373], ["O", 0.8116, 0.1248, 0.6492], ["B", 0.031, 0.4424, 0.8463], ["Hf", 0.1548, 0.1832, 0.6816], ["O", 0.661, 0.3447, 0.9626], ["O", 0.3045, 0.1886, 0.9607], ["Hf", 0.6574, 0.4973, 0.9379], ["O", 0.7362, 0.2682, 0.8163], ["O", 0.8402, 0.6795, 0.648], ["O", 0.4765, 0.0239, 0.65], ["O", 0.833, 0.17, 0.9641], ["O", 0.0616, 0.9553, 0.9006], ["O", 0.8513, 0.4721, 0.6952], ["B", 0.4527, 0.8322, 0.9502], ["O", 0.0959, 0.7626, 0.7154], ["O", 0.1783, 0.3198, 0.6494], ["Hf", 0.6889, 0.7705, 0.7188], ["O", 0.9209, 0.3717, 0.8714], ["O", 0.1689, 0.8542, 0.9604], ["O", 0.7747, 0.9988, 0.9243], ["O", 0.5366, 0.4152, 0.9024], ["O", 0.9364, 0.1539, 0.8761], ["O", 0.423, 0.3949, 0.7607], ["Hf", 0.1123, 0.4244, 0.774], ["B", 0.0404, 0.6898, 0.8337], ["O", 0.9829, 0.3677, 0.8156], ["O", 0.9225, 0.3905, 0.7475], ["O", 0.2718, 0.4328, 0.8085], ["O", 0.0114, 0.9982, 0.6501], ["O", 0.0086, 0.9815, 0.837], ["O", 0.3736, 0.5035, 0.8953], ["O", 0.3345, 0.937, 0.9162], ["O", 0.3622, 0.0322, 0.6958], ["O", 0.4957, 0.5302, 0.6498], ["O", 0.9805, 0.9614, 0.9623], ["B", 0.4214, 0.5268, 0.7519], ["O", 0.3564, 0.7029, 0.9637], ["Hf", 0.9893, 0.4993, 0.9195], ["B", 0.2318, 0.2514, 0.9477], ["B", 0.2472, 0.4163, 0.909], ["O", 0.5529, 0.6432, 0.7493], ["O", 0.1148, 0.7196, 0.9176], ["O", 0.8043, 0.9284, 0.7484], ["Hf", 0.9537, 0.8013, 0.9309], ["B", 0.3891, 0.0603, 0.6667], ["O", 0.4211, 0.8795, 0.8707], ["B", 0.3788, 0.2805, 0.7415], ["O", 0.1473, 0.4534, 0.9146], ["O", 0.5116, 0.4983, 0.8549], ["O", 0.6686, 0.2783, 0.7476]]}, "definitions": "The barrier for holes is the channel's valence edge less the insulator's, and that for electrons is the insulator's conduction edge less the channel's. By our own rule, the glass's valence edge passes over one filled level for every 20 anions, which in oxides usually puts it 0.2 to 0.7 eV under the highest, and with nitrogen can put it further. Its conduction edge passes over up to as many empty levels that are spread over fewer than ten atoms.", "run_times": ["r²SCAN and HSE06 on the channel's crystal (8 atoms): 8 s on 16 vCPUs (Intel Xeon).", "melt, quench and vibrations of the glass with PET-MAD, 6 runs (114 atoms): 2,106 to 2,471 s each on 4 vCPUs (AMD EPYC).", "r²SCAN relaxation of the glass in the DFT code, 6 runs (114 atoms): 298 to 547 s each on 16 vCPUs (AMD EPYC).", "levels of the glass in the DFT code, once with HSE06 and twice with dielectric-dependent PBE0, 6 runs (114 atoms): 301 to 802 s each on 16 vCPUs (AMD EPYC, Intel Xeon).", "melt and quench of the insulator on the channel with PET-MAD, 10 runs (286 atoms): 1,224 to 2,469 s each on 16 vCPUs (AMD EPYC).", "r²SCAN relaxation of the stack in the DFT code, 10 runs (382 atoms): 281 to 512 s each on 16 vCPUs (Intel Xeon)."]}